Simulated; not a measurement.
{"formula": "SrMgSnSe4", "space_group": "Fdd2", "property": "relaxed structure and ground state", "method": {"name": "r²SCAN", "program": "ABINIT 10.8.3", "in_general": "The crystal is relaxed with density functional theory in ABINIT, a plane-wave PAW code, using r²SCAN, a meta-GGA functional, with spin. DFT starts from a learned potential's guess (PET-MAD or PET-OMat) where that lies near the starting structure, and from the starting structure too where the guess goes far. A few collinear magnetic orders are tried wherever a moment survives, and the relaxation keeps the starting symmetry unless such an order lowers it. All this is at 0 K, for perfectly ordered crystals, without zero-point energy, spin–orbit coupling, a Hubbard U or long-range dispersion forces. ABINIT's PAW files are the JTH set, which was made with PBE."}, "values": {"volume_Å3_per_atom": 29.25, "density_g_per_cm3": 4.43, "formation_energy_eV_per_atom": -1.292, "band_gap_eV": 2.41, "least_direct_gap_eV": 2.41, "magnetic_order": "none"}, "structure": {"cell": {"a": 21.963, "b": 22.116, "c": 13.49}, "sites": [["Sr", "8a", 0, 0, 0], ["Sr", "8a", 0, 0, 0.496], ["Sr", "16b", 0.002, 0.2472, 0.9976], ["Mg", "16b", 0.0733, 0.3743, 0.2827], ["Mg", "16b", 0.1121, 0.3764, 0.7502], ["Sn", "16b", 0.0697, 0.1252, 0.2071], ["Sn", "16b", 0.1147, 0.1246, 0.747], ["Se", "16b", 0.0315, 0.1233, 0.8751], ["Se", "16b", 0.0318, 0.3758, 0.615], ["Se", "16b", 0.0382, 0.3742, 0.102], ["Se", "16b", 0.0402, 0.1269, 0.3877], ["Se", "16b", 0.1231, 0.2139, 0.6288], ["Se", "16b", 0.1235, 0.0373, 0.625], ["Se", "16b", 0.1241, 0.0356, 0.129], ["Se", "16b", 0.1241, 0.2136, 0.1257]], "relaxed_in": "r²SCAN", "starting_structure": "a measured one from the Crystallography Open Database", "before_relaxation": {"space_group": "Fdd2", "cell": {"a": 21.76, "b": 21.858, "c": 13.406}, "sites": [["Sr", "8a", 0, 0, 0], ["Sr", "8a", 0, 0, 0.4958], ["Sr", "16b", 0.002, 0.2473, 0.9963], ["Mg", "16b", 0.0738, 0.3746, 0.2809], ["Mg", "16b", 0.1118, 0.3765, 0.7493], ["Sn", "16b", 0.0693, 0.1251, 0.2063], ["Sn", "16b", 0.1148, 0.1246, 0.7467], ["Se", "16b", 0.0317, 0.1232, 0.875], ["Se", "16b", 0.0323, 0.3758, 0.614], ["Se", "16b", 0.0377, 0.3743, 0.1014], ["Se", "16b", 0.0395, 0.1267, 0.3861], ["Se", "16b", 0.1225, 0.2146, 0.6289], ["Se", "16b", 0.1234, 0.037, 0.6249], ["Se", "16b", 0.1241, 0.0352, 0.1288], ["Se", "16b", 0.1236, 0.2144, 0.1262]]}}, "measured": ["Measured at an unlisted temperature: a = 21.760 Å, b = 21.858 Å and c = 13.406 Å (Assoud et al., Chemistry of Materials, 2004; COD 4000405). The relaxed volume is 2.8% larger. In the measured cell, the relaxed fractional coordinates put every atom within 0.03 Å of its measured place."], "notes_on_the_results": {"notes": ["Relaxed SrMgSnSe₄: space group Fdd2, 56 atoms in the primitive cell, 29.25 Å³ per atom, 4.43 g/cm³", "Neighbours: Sr1, Sr2 and Sr3 have 8 Se at 3.23 to 3.38 Å. Mg1 and Mg2 have 4 Se at 2.54 to 2.63 Å [MgSe₄, with angles of 97 to 127°]. Sn1 and Sn2 have 4 Se at 2.52 to 2.56 Å [SnSe₄, with angles of 100 to 122°]. Se1, Se2, Se3, Se4, Se5, Se6, Se7 and Se8 have 1 Sn at 2.52 to 2.56 Å, 1 Mg at 2.54 to 2.63 Å and 2 Sr at 3.23 to 3.38 Å. The shortest Mg–Sn distance is 3.32 Å.", "Formation energy: −1.292 eV per atom, from fcc Sr (space group Fm-3m, ferromagnetic in r²SCAN, unlike the real metal; the moments lower it by about 8 meV per atom), hcp Mg (space group P6_3/mmc), grey Sn (space group Fd-3m) and trigonal Se (space group P3_121).", "Magnetism: no moments survive from a start with parallel spins.", "Band gap (r²SCAN): 2.41 eV, direct, at Γ."]}, "run_times": {"this_calculation": ["The learned potential PET-MAD, first guess at the structure, which DFT may not use (56 atoms): 12 s on 4 vCPUs (Intel Xeon).", "ABINIT, r²SCAN single point, 2 runs (56 atoms): 34 min (4 k-points, spin-polarised, light settings) and 44 min (16 k-points) on 16 vCPUs (AMD EPYC).", "The learned potential PET-OMat, finite-difference Hessian to precondition DFT's relaxation (56 atoms): 14 s on 4 vCPUs (Intel Xeon).", "ABINIT, r²SCAN relaxation (56 atoms, 4 k-points, 3 steps): 64 min on 16 vCPUs (AMD EPYC).", "ABINIT, r²SCAN single point with band energies (56 atoms, 9 k-points, bands at 26 k-points): 63 min on 16 vCPUs (AMD EPYC).", "Together these used 54 vCPU-hours."]}}